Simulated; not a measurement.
{"formula": "LaIr2B2", "space_group": "Fddd", "property": "relaxed structure and formation energy", "method": {"name": "r²SCAN", "program": "our DFT code", "known_error": "On alloys and other crystals with few anions or none in our tests, it missed measured formation enthalpies by 0.05 eV per atom and volumes by 1.5% on average."}, "notes": ["A learned potential took the relaxation's first steps, and DFT finished it. No distortion of lower symmetry was looked for, except any that an order of spins or orbitals brings, so the crystal may be unstable against one.", "The values with spin–orbit coupling rest on a further run, with no atom moved. All the others leave it out. In our tests on six compounds, our DFT code and VASP differed by 0.01 eV per atom on average in the coupling's effect on the formation energy.", "The hull is built from a list of measured and predicted phases of these elements, in the same method. Most of those were relaxed by a learned potential and then loosely by DFT, which in a few left the potential's cell as it was.", "In our tests the cohesive energies of 22 transition metals missed by 0.4 eV per atom on average, and a compound carries its elements' errors in proportion.", "The states at the Fermi level are averaged over about 0.1 eV.", "The formation energy is relative to double hcp La, fcc Ir and α-rhombohedral B."], "structure": {"origin_choice": 2, "cell": {"a": 6.139, "b": 9.424, "c": 10.602}, "sites": [["La", "8a", 0.125, 0.125, 0.125], ["Ir", "16g", 0.125, 0.125, 0.494], ["B", "16f", 0.125, 0.448, 0.125]], "relaxed_in": "r²SCAN", "before_relaxation": {"source": "a calculated one from the Open Quantum Materials Database", "space_group": "Fddd", "origin_choice": 2, "cell": {"a": 6.143, "b": 9.445, "c": 10.675}, "sites": [["La", "8a", 0.125, 0.125, 0.125], ["Ir", "16g", 0.125, 0.125, 0.4945], ["B", "16f", 0.125, 0.4471, 0.125]]}}, "values": {"formation_energy_eV_per_atom": -0.848, "energy_above_hull_meV_per_atom": 0, "cohesive_energy_eV_per_atom": 6.96, "band_gap_eV": 0.0, "states_at_fermi_level_per_eV_per_atom": 0.41, "unenhanced_sommerfeld_coefficient_mJ_per_K2_per_mol_of_atoms": 0.96, "density_g_per_cm3": 11.8, "volume_Å3_per_atom": 15.33, "magnetic_order": "none", "formation_energy_with_spin_orbit_eV_per_atom": -0.837, "band_gap_with_spin_orbit_eV": 0.0, "states_at_fermi_level_with_spin_orbit_per_eV_per_atom": 0.39, "dimensions_of_bonding": 3, "is_polar": false, "nearest_neighbours_Å": {"Ir–B": 2.1, "La–B": 3.04}, "neighbours": {"La": "10 B (2 at 3.04, 4 at 3.14 and 4 at 3.49 Å), 8 Ir (4 at 3.08 and 4 at 3.37 Å) and 4 La at 3.86 Å", "Ir": "4 B (2 at 2.10 and 2 at 2.17 Å), 3 Ir (1 at 2.78 and 2 at 2.81 Å) and 4 La (2 at 3.08 and 2 at 3.37 Å)", "B": "4 Ir (2 at 2.10 and 2 at 2.17 Å) and 5 La (1 at 3.04, 2 at 3.14 and 2 at 3.49 Å)"}, "lowest_mixture_of_other_formulas": [{"formula": "La2Ir5B4", "space_group": "Fmmm", "share_of_atoms": 0.776, "formation_energy_eV_per_atom": -0.805, "structure_is_by_analogy": true}, {"formula": "La2IrB10", "space_group": "Pbam", "share_of_atoms": 0.153, "formation_energy_eV_per_atom": -0.678, "structure_is_from": "Alexandria"}, {"formula": "LaIr", "space_group": "P6_3/mmc", "share_of_atoms": 0.071, "formation_energy_eV_per_atom": -0.8, "structure_is_from": "Alexandria"}], "energy_above_that_mixture_meV_per_atom": -63}, "notes_on_the_results": {"notes": ["Learned potentials relaxed some other structures of this formula and put them higher, and DFT didn't calculate them. The nearest are in space groups I4/mmm and I4_1/amd, and are estimated to lie about 100 and 445 meV per atom higher.", "The relaxed crystal is itself among the listed phases, one built by analogy with a form of PrIr₂B₂.", "No lower state came from starting with parallel or opposed spins."]}, "run_times": {"relaxation_and_ground_state": ["Our DFT code, r²SCAN single point, 9 runs (10 atoms): from 5 s (240 k-points, light settings) to 86 s (245 k-points, spin-polarised, light settings) on 4 vCPUs, summing to 4.8 min.", "Our DFT code, r²SCAN single point, 4 runs (20 atoms, spin-polarised, light settings): from 21 s (120 k-points) to 70 s (128 k-points) on 16 vCPUs, summing to 2.9 min.", "Our DFT code, r²SCAN relaxation (10 atoms, 256 k-points, 7 steps): 52 s on 16 vCPUs (AMD EPYC).", "Our DFT code, r²SCAN single point with band energies (10 atoms, 7×7×7 k-mesh, bands at 258 k-points): 7 s on 16 vCPUs (AMD EPYC).", "Our DFT code, r²SCAN single point with density of states (10 atoms, 5×5×5 k-mesh, 10×10×10 k-mesh for the density of states): 11 s on 16 vCPUs (AMD EPYC).", "Our DFT code, r²SCAN+SOC single point with density of states (10 atoms, 5×5×5 k-mesh, 10×10×10 k-mesh for the density of states): 56 s on 16 vCPUs (AMD EPYC).", "Together these used 99 vCPU-minutes."]}}